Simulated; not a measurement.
{"formula": "Sr3Ag2", "space_group": "R-3", "property": "electric field gradients and quadrupole couplings", "method": {"name": "r²SCAN", "program": "dft", "known_error": "In our tests on 74 crystals, 83 quadrupole couplings of various elements lay typically 10% from the measured ones, and within 25% four times in five, though small ones can be far off."}, "notes": ["The gradients are for atoms at rest. Vzz is the tensor's principal value of largest size. A coupling is the size of eQVzz/h, for the isotope's tabulated quadrupole moment Q (Stone, IAEA, INDC(NDS)-0833, 2021). A site's number counts its element's sites in the structure's order."], "caution": "Some of these results are doubtful; see the notes after them.", "structure": {"cell": {"a": 10.006, "c": 18.578}, "sites": [["Sr", "3a", 0, 0, 0], ["Sr", "6c", 0, 0, 0.2067], ["Sr", "18f", 0.0191, 0.2598, 0.5943], ["Ag", "18f", 0.0259, 0.6006, 0.5618]], "relaxed_in": "r²SCAN", "starting_structure": "a measured one from the Crystallography Open Database"}, "values": {"sites": {"Sr1": {"Vzz_1e21_V_per_m2": 0.1, "asymmetry": 0.0, "Vzz_axis": "along c", "isotope": "87Sr", "quadrupole_coupling_size_MHz": 0.707, "highest_NQR_line_MHz": 0.118}, "Sr2": {"Vzz_1e21_V_per_m2": 2.06, "asymmetry": 0.0, "Vzz_axis": "along c", "isotope": "87Sr", "quadrupole_coupling_size_MHz": 15.2, "highest_NQR_line_MHz": 2.53}, "Sr3": {"Vzz_1e21_V_per_m2": -2.03, "asymmetry": 0.42, "Vzz_axis": "towards a neighbouring Ag", "isotope": "87Sr", "quadrupole_coupling_size_MHz": 14.9, "highest_NQR_line_MHz": 2.45}, "Ag": {"Vzz_1e21_V_per_m2": -4.44, "asymmetry": 0.77}}}, "ground_state": {"method": "r²SCAN", "program": "dft", "energy_above_hull_meV_per_atom": 0, "magnetic_order": "none"}, "notes_on_the_results": {"notes": ["At Sr1, a coarser mesh of k-points changes the gradient by 38%.", "At Sr2, a coarser mesh of k-points changes the gradient by 7%.", "At Ag, a coarser mesh of k-points may change the gradient by up to a quarter, or by 0.04 × 10²¹ V/m² where it is small.", "The remaining notes are on the crystal's structure and ground state.", "Learned potentials relaxed some other structures of this formula and put them higher, and DFT didn't calculate them, so one may still be lower."]}, "run_times": {"this_property": ["r²SCAN single point with electric field gradients, 2 runs (15 atoms): 12 s (175 k-points) and 20 s (400 k-points) on 16 vCPUs (AMD EPYC)."]}}